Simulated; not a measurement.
{"formula": "HoAu2", "space_group": "I4/mmm", "property": "relaxed structure and ground state", "method": {"name": "rVV10", "program": "VASP 6.6.1", "in_general": "The crystal is relaxed with density functional theory in VASP, a plane-wave PAW code, using rVV10, a nonlocal van der Waals functional, with spin. DFT starts from a learned potential's guess (PET-MAD or PET-OMat) where that lies near the starting structure, and from the starting structure too where the guess goes far. A few collinear magnetic orders are tried wherever a moment survives, and the relaxation keeps the starting symmetry unless such an order lowers it. All this is at 0 K, for perfectly ordered crystals, without zero-point energy, spin–orbit coupling or a Hubbard U. VASP gives the energies, forces and stresses, and our own optimiser moves the atoms and the cell, with the stress corrected for the finite cutoff.", "caveats": ["Holding 4f in the core can leave false steps in formation energy against La and Lu, which keep it in the valence. We haven't measured them in rVV10. A frozen 4f shell overstates the lanthanides' contraction. In our r²SCAN tests against measured cells, insulators' volumes were typically 2% too large with Pr or Nd and 1 to 2% too small with Dy to Tm, against 0.5% too large with Y, La or Lu.", "Our PAW files hold the 4f electrons of Ho in the core, as those of a trivalent ion, so its 4f moments and levels are left out unless a method treats that shell by name."]}, "notes": ["Ho is calculated as trivalent, with its 4f electrons held in the core, so their moment and levels are left out.", "Holding 4f in the core can leave false steps in formation energy against La and Lu, which keep it in the valence. We haven't measured them in rVV10. A frozen 4f shell overstates the lanthanides' contraction. In our r²SCAN tests against measured cells, insulators' volumes were typically 2% too large with Pr or Nd and 1 to 2% too small with Dy to Tm, against 0.5% too large with Y, La or Lu."], "values": {"volume_Å3_per_atom": 21.46, "density_g_per_cm3": 14.41, "formation_energy_eV_per_atom": -0.896, "band_gap_eV": 0.0, "magnetic_order_without_4f_moments": "none"}, "structure": {"cell": {"a": 3.757, "c": 9.126}, "sites": [["Ho", "2a", 0, 0, 0], ["Au", "4e", 0, 0, 0.3359]], "relaxed_in": "rVV10", "starting_structure": "a measured one from the Crystallography Open Database", "before_relaxation": {"space_group": "I4/mmm", "cell": {"a": 3.677, "c": 8.94}, "sites": [["Ho", "2a", 0, 0, 0], ["Au", "4e", 0, 0, 0.333]]}}, "measured": ["Measured at an unlisted temperature: a = 3.677 Å and c = 8.940 Å (Atoji, The Journal of Chemical Physics, 1972; COD 1510419). The relaxed volume is 6.6% larger. In the measured cell, the relaxed fractional coordinates put every atom within 0.03 Å of its measured place."], "notes_on_the_results": {"notes": ["Relaxed HoAu₂: space group I4/mmm, 3 atoms in the primitive cell, 21.46 Å³ per atom, 14.41 g/cm³", "Neighbours: Ho has 10 Au (8 at 3.05 and 2 at 3.07 Å). Au has 5 Au (1 at 2.99 and 4 at 3.08 Å) and 5 Ho (4 at 3.05 and 1 at 3.07 Å). The shortest Ho–Ho distance is 3.76 Å.", "Formation energy: −0.896 eV per atom, from hcp Ho (space group P6_3/mmc) and fcc Au (space group Fm-3m).", "Magnetism: no moments. No lower state came from starting with parallel spins. Ho's 4f moment is left out, since its 4f electrons are held in the core.", "Band gap (rVV10): none, so it is a metal. The density of states at the Fermi level, averaged over about 0.1 eV, is 0.38 per eV per atom."]}, "run_times": {"this_calculation": ["VASP, rVV10 single point, 3 runs (3 atoms, light settings): from 20 s (400 k-points) to 42 s (400 k-points, spin-polarised) on 16 vCPUs, summing to 92 s.", "The learned potential PET-OMat, finite-difference Hessian to precondition DFT's relaxation, 2 runs (3 atoms): 9 to 10 s each on 4 vCPUs (AMD EPYC).", "VASP, rVV10 relaxation, 2 runs (3 atoms, 3 steps): 77 s (288 k-points) and 1.7 min (1,600 k-points) on 16 vCPUs.", "VASP, rVV10 single point with band energies (3 atoms, 864 k-points, bands at 153 k-points): 44 s on 16 vCPUs (Intel Xeon).", "Together these used 86 vCPU-minutes."]}}